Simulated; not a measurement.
{"formula": "Se", "space_group": "P3_221", "property": "the electronic and static permittivities, Born charges and optical vibrations at Γ", "method": {"name": "a repeat of the dielectric response, starting from the crystal as relaxed in r²SCAN+rVV10", "program": "VASP 6.6.1", "run_in": "r²SCAN+rVV10", "the_first_calculation_was_run_in": "r²SCAN+rVV10", "as_run": ["VASP calculated the response to a field from finite fields, and the vibrations at Γ from displacements in r²SCAN+rVV10, for the crystal as our DFT code relaxed it."], "by_quantity": ["birefringence: r²SCAN+rVV10, of the electrons alone, at long wavelengths; in size", "refractive index: r²SCAN+rVV10, of the electrons alone, at long wavelengths"], "the_first_calculation_in_general": "Perturbation theory gives the electronic permittivity and, except in most magnets, the Born charges. Where it can't take the ground state's functional, another stands in. Harmonic vibrations give the ions' part. Against measurements, r²SCAN's electronic permittivity was typically 5% off (HSE06's 2%), at worst 31% high or 66% low, and the top frequency 3%. Across 120 crystals, r²SCAN's static permittivity was typically 4% off below 20, and 21% above. Our DFT code gives the electrons' response and force constants. A repeat uses VASP. Our own scripts take slopes where runs give only forces or Berry phases, impose symmetry and sum rules, find the modes, and apply Gonze and Lee's formulas.", "caveats": ["VASP's response to a field is on a fixed k-mesh, and unlike our DFT code's has no test of its own error."]}, "notes": ["VASP calculated the response to a field from finite fields, and the vibrations at Γ from displacements in r²SCAN+rVV10, for the crystal as our DFT code relaxed it.", "VASP's response to a field is on a fixed k-mesh, and unlike our DFT code's has no test of its own error. We set its finite fields up to 2.5 times as strong as those from which VASP warns of tunnelling."], "values": {"electronic_permittivity": 10.83, "static_permittivity": 12.0, "refractive_index": 3.291, "birefringence": 0.757, "lowest_optical_vibration_at_Γ_in_cm⁻¹": 109, "highest_vibration_at_Γ_without_the_longitudinal_shift_in_cm⁻¹": 230, "highest_vibration_at_Γ_with_the_longitudinal_shift_in_cm⁻¹": 230}, "structure": {"cell": {"a": 4.296, "c": 5.037}, "sites": [["Se", "3a", 0.2284, 0, "2/3"]], "relaxed_in": "r²SCAN+rVV10", "starting_structure": "a measured one from the Crystallography Open Database"}, "notes_on_the_results": {"notes": ["Electronic permittivity ε∞, with the ions held: 9.12 in the plane of a and b and 14.26 along c, with a mean of 10.83. Well below the gap and above the vibrations, the mean gives a refractive index of 3.291, and the birefringence is 0.757, with the higher index for a field along c.", "Born charges in e, as means over directions: Se 0.00 (principal values −1.24, +0.36 and +0.88).", "Static permittivity, with the ions free and the cell held: 10.1 in the plane of a and b and 15.7 along c, with a mean of 12.0. Of the 1.15 that the ions add to the mean, 0.67 comes from the vibration at 143 cm⁻¹ (kinetic energy 100% Se) and 0.48 from that at 109 cm⁻¹ (100% Se). The polar vibrations' mean frequency, weighted by what each adds and taken over inverse squares, is 126 cm⁻¹.", "Optical vibrations at Γ, without the longitudinal shift, in cm⁻¹: 109*, 143* (×2), 220* (×2), 230. Those marked * are infrared-active. With the field that a long polar wave brings, the polar vibrations reach 220 cm⁻¹ at most, so the highest frequency is still the 230 of one that isn't polar."]}, "run_times": {"this_calculation": ["VASP, r²SCAN+rVV10 finite-field permittivity and Born charges with their ground state (3 atoms, 294 k-points): 56 min on 16 vCPUs (AMD EPYC).", "VASP, r²SCAN+rVV10 forces in one displaced cell for Γ phonons, 3 runs (3 atoms, 288 k-points): 65 to 96 s each on 16 vCPUs (AMD EPYC), summing to 4.3 min.", "Together these used 16 vCPU-hours."]}}